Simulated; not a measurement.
{"formula": "NaCuSnCl6", "space_group": "P-31c", "property": "orbital make-up of the electronic states", "method": {"name": "r²SCAN+rVV10, with Löwdin's projections of the states", "program": "our DFT code", "known_error": "In our tests on 61 crystals, our DFT code and VASP agreed within 0.05 eV on a centre and 1 point on a share nine times in ten, but another choice of orbitals often changes a share by 10 to 60% of itself, and typically moves a centre by 0.1 eV, or by 0.3 for an early metal's d and 0.7 for a metal's p."}, "notes": ["Our DFT code projects the states on free atoms' orbitals, made orthogonal by Löwdin's method, and our own script averages over energy, so counts and shares are approximate.", "A shell's centre is the mean energy of the middle 80% of its filled states, over all its element's atoms, and its marks are the means around their 10% and 90% points. Its count includes its share of the bonds, so a formally empty shell has one too.", "Energies are from the valence-band top, and states are counted down to −12 eV, or −17 for Sn 5s, Sn 5p and Cl 3p. A shell may have gaps between its marks, so its centre is a mean and needn't be a level. Weight in a distant band can pull a mark far out, and the centre too.", "The shares of the highest filled and the lowest empty state are means over any states that are degenerate with them. Those within 0.3 eV can differ, since a flatter band nearby can outweigh that state.", "The rest of the states lies in shells that aren't named, such as most elements' outer s, or in no orbital, as between the atoms. Most metals' empty p shells aren't projected on, so their neighbours' counts and shares take in part of that weight.", "These states are calculated without spin–orbit coupling, which would split Sn 5p.", "The remaining notes are on the crystal's structure and ground state.", "r²SCAN binds monovalent Cu in halides too weakly against divalent Cu and the metal, by 0.3 to 0.5 eV for each Cu atom in our tests against measurement. So it makes the real CuCl, CuBr and CuI unstable, and halides with less Cu too stable.", "r²SCAN+rVV10 puts Cu's and Ag's filled d levels too high, so such a compound's gap is typically 1 to 2 eV too narrow, and can close."], "values": {"filled_shells": {"Cu 3d": {"electrons_per_atom": 9.8, "centre_eV": -0.55, "lower_mark_eV": -2.3, "upper_mark_eV": 0.0}, "Sn 5s": {"electrons_per_atom": 0.9, "centre_eV": -8.71, "lower_mark_eV": -8.8, "upper_mark_eV": -6.1}, "Sn 5p": {"electrons_per_atom": 1.7, "centre_eV": null, "lower_mark_eV": null, "upper_mark_eV": -5.3}, "Cl 3p": {"electrons_per_atom": 5.5, "centre_eV": -4.13, "lower_mark_eV": -6.0, "upper_mark_eV": -2.9}}, "shares_within_0.3_eV_of_the_valence_band_top_percent": {"Cu 3d": 80, "Cl 3p": 17, "the rest": 2}, "shares_within_0.3_eV_of_the_conduction_band_bottom_percent": {"Cl 3p": 48, "Sn 5s": 40, "Cu 3d": 4, "the rest": 8}, "shares_of_the_highest_filled_state_percent": {"Cu 3d": 79, "Cl 3p": 19, "the rest": 1}, "shares_of_the_lowest_empty_state_percent": {"Cl 3p": 38, "Sn 5s": 36, "Cu 3d": 5, "the rest": 22}}, "structure": {"cell": {"a": 6.379, "c": 11.965}, "sites": [["Na", "2b", 0, 0, 0], ["Cu", "2c", "1/3", "2/3", 0.25], ["Sn", "2d", "2/3", "1/3", 0.25], ["Cl", "12i", 0.0052, 0.3604, 0.6333]], "relaxed_in": "r²SCAN+rVV10", "starting_structure": "a calculated one from the Alexandria database"}, "ground_state": {"method": "r²SCAN+rVV10", "program": "our DFT code", "energy_above_hull_meV_per_atom": 25, "magnetic_order": "none"}, "notes_on_the_results": {"notes": ["Part of Sn 5p lies far down, among the s bands, which pull its lower mark down to −16.6 eV, and can pull its centre too, which comes out at −9.32 eV, so neither is given as a value."]}, "run_times": {"this_property": ["Our DFT code, r²SCAN+rVV10 single point with density of states (18 atoms, 108 k-points, 500-point k-mesh for the density of states): 35 s on 16 vCPUs (Intel Xeon)."]}}